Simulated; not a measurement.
{"material": "amorphous B₆₄H₂₉N₇ at 2.025 g/cm³", "nominal_atomic_percent": {"B": 64.0, "H": 29.0, "N": 7.0}, "how_its_cells_were_made": "Learned potentials (NEPs) cooled 6 melts of about 126 atoms (starting temperature 2100 to 2400 K) at 4.7 to 20 K/ps, at the stated density. Of several coolings of each, the amorphous one of lowest energy was annealed by the learned potential PET-MAD. The amorphous ones were 6 from NEP89. VASP, in r²SCAN+rVV10 without spin, then relaxed each glass's atoms at 0 K. Springs hindered gas molecules from forming while it was hot. The density is an input. So fast a quench leaves far more dangling bonds than a real film has, and the composition may really crystallise or unmix.", "cell": "Number 5 of 6. One cell's values scatter about the glass's.", "atoms_in_the_cell": {"B": 81, "H": 37, "N": 8}, "structure": {"method": "A learned potential's quench, last relaxed in r²SCAN+rVV10 by our DFT code.", "cubic_cell_side_angstrom": 9.437, "positions_angstrom": {"B": [[3.11, 3.42, 4.96], [0.66, 2.19, 5.0], [5.55, 6.73, 8.62], [6.94, 7.06, 7.49], [7.63, 2.08, 6.96], [1.48, 6.94, 2.94], [3.01, 7.6, 3.29], [8.5, 1.25, 3.49], [1.6, 0.92, 8.54], [0.31, 7.68, 5.94], [7.88, 0.52, 6.0], [1.23, 2.23, 1.65], [3.57, 2.94, 8.92], [3.1, 2.25, 1.07], [9.12, 1.6, 6.48], [7.45, 4.88, 3.1], [2.06, 0.91, 0.78], [5.18, 1.27, 4.95], [2.04, 4.61, 4.09], [5.17, 3.31, 2.83], [1.58, 8.78, 6.46], [9.22, 3.69, 9.0], [5.98, 5.9, 3.03], [4.27, 2.45, 4.08], [7.45, 3.88, 4.67], [2.55, 4.09, 8.18], [5.93, 2.94, 4.6], [3.05, 9.16, 4.0], [9.13, 2.63, 0.93], [6.03, 7.59, 0.85], [7.25, 7.16, 9.18], [5.08, 9.16, 7.16], [5.14, 5.77, 4.82], [5.42, 0.6, 2.19], [0.51, 1.93, 3.23], [1.32, 3.76, 5.29], [7.17, 8.75, 5.0], [6.88, 3.26, 3.06], [0.76, 3.92, 1.06], [1.25, 4.74, 9.07], [8.6, 3.24, 5.85], [8.17, 2.26, 2.23], [5.39, 7.5, 6.72], [7.08, 8.83, 0.3], [7.01, 1.08, 2.83], [0.14, 7.97, 3.09], [1.74, 8.7, 2.76], [1.7, 0.66, 5.14], [4.56, 4.15, 5.16], [4.45, 0.04, 8.77], [4.26, 7.86, 7.98], [6.09, 4.41, 5.67], [0.39, 0.11, 3.81], [6.72, 8.65, 6.75], [7.05, 1.06, 4.58], [7.65, 8.55, 8.16], [4.28, 0.73, 3.52], [4.49, 7.88, 0.19], [5.9, 0.11, 3.88], [5.46, 9.22, 0.71], [3.43, 7.57, 5.01], [2.62, 3.98, 0.57], [0.5, 6.75, 4.43], [2.17, 2.28, 5.85], [3.25, 1.27, 8.98], [0.15, 9.4, 5.62], [6.27, 0.4, 8.36], [4.26, 2.0, 2.3], [3.09, 9.31, 5.66], [0.4, 1.24, 0.26], [2.27, 2.35, 7.61], [8.77, 8.28, 4.59], [6.85, 5.56, 4.57], [6.07, 2.17, 1.82], [4.46, 4.89, 2.46], [1.86, 7.01, 5.84], [0.37, 2.07, 8.06], [2.36, 6.37, 4.3], [3.67, 4.98, 3.93], [6.1, 4.56, 2.04], [0.92, 3.69, 7.72]], "H": [[8.08, 6.4, 0.16], [9.25, 0.25, 0.44], [3.75, 3.84, 6.08], [1.56, 8.37, 0.82], [0.11, 5.17, 6.41], [0.39, 4.7, 1.85], [4.03, 1.42, 6.73], [3.17, 4.88, 7.54], [2.92, 5.87, 1.44], [3.27, 7.32, 7.66], [1.34, 6.29, 1.97], [6.32, 2.41, 0.7], [5.62, 7.9, 2.8], [1.13, 5.93, 9.03], [2.01, 6.24, 6.73], [5.95, 8.35, 4.51], [8.88, 7.87, 2.13], [6.28, 4.38, 6.84], [8.74, 8.94, 8.05], [0.67, 8.48, 8.3], [3.53, 7.47, 0.72], [9.18, 7.21, 6.86], [9.31, 5.76, 4.48], [2.31, 8.4, 8.34], [6.17, 2.59, 8.36], [8.44, 5.28, 2.62], [8.18, 4.18, 8.68], [7.2, 7.54, 2.58], [7.45, 6.44, 5.02], [7.85, 9.25, 1.08], [4.69, 3.32, 8.78], [1.67, 4.35, 3.0], [3.85, 7.42, 2.5], [4.11, 5.42, 0.43], [6.3, 4.56, 0.88], [5.24, 5.58, 8.62], [7.56, 6.18, 7.01]], "N": [[6.24, 7.23, 2.35], [6.66, 1.81, 7.92], [4.38, 0.64, 6.16], [3.54, 5.09, 1.21], [1.52, 8.93, 7.96], [2.04, 9.05, 1.4], [0.35, 4.18, 6.4], [4.71, 6.99, 5.51]]}}, "density": {"method": "It's an input.", "g_per_cm3": 2.03}, "pressure": {"method": "The static pressure at that density, in r²SCAN+rVV10 by our DFT code.", "known_error": "It was within 1.5 GPa of VASP's in 19 films. It depends on the quench, and isn't a prediction of a deposited film's stress.", "gpa": 6.2}, "thermal_conductivity": {"method": "Calculated by the harmonic theory of Allen and Feldman, in r²SCAN+rVV10 without spin, by our plane-wave PAW DFT code. That relaxed the cell's atoms again at its volume, to 0.003 eV/Å, and found its force constants by perturbation theory, at 500 eV and the k-point (¼, ¼, ¼). They were interpolated to 4×4×4 wavevectors, with the long-ranged forces of the Born charges. A mode's diffusivity sums its couplings to the others by the heat flux, and we gave that sum's delta function a Gaussian's standard deviation of 2.1 meV, which is four spacings of the lower half of the modes. The modes have Bose–Einstein statistics, and the structure is frozen at every temperature. Anharmonicity, the long free paths of sound waves, any electrons' heat and a film's interfaces are left out.", "known_error": "It failed its check, and can read far too low. For 17 films of silicon nitride, silicon and carbon at room temperature, it gave a median 0.7 of the measured value, and 0.4 to 1.0 for eight in ten. It told them apart no better than one constant does. Hydrogenated silicon came out at a third of the measured value, and a bulk diamond-like carbon at under a tenth. Three carbon films read 0.8 to 1.5 at room temperature, and 0.4 to 0.9 at 100 K.", "cautions": ["Some of these results are doubtful; see the notes after them."], "at_300_k_w_per_m_k": 1.01, "along_x_y_and_z_at_300_k_w_per_m_k": [1.05, 0.809, 1.18], "by_temperature_w_per_m_k": {"100 K": 0.343, "150 K": 0.554, "200 K": 0.737, "250 K": 0.89, "300 K": 1.01, "400 K": 1.19, "500 K": 1.3, "600 K": 1.37}, "notes_on_the_results": {"cautions": ["In this cell, halving or doubling the Gaussian changes the value at 100 K by 24%."]}}, "dielectric_response": {"method": "Perturbation theory in r²SCAN+rVV10 by our DFT code, on a shifted 2×2×2 mesh, with the ions' part from the harmonic modes at Γ. One soft mode can dominate that part in a cell.", "known_error": "These weren't checked against measurements, and defect levels in a quenched cell's gap can inflate them. In 16 cells the electronic constant was a median 7% above that of a method in VASP, and the static one 11%.", "electronic_dielectric_constant": 7.35, "static_dielectric_constant": 9.1, "mean_born_charges_e": {"B": 0.18, "H": -0.04, "N": -1.67}}, "run_times": ["r²SCAN+rVV10 relaxation, perturbation theory with a field and Allen–Feldman sums in our DFT code (126 atoms): 479 s on 16 vCPUs (AMD EPYC)."]}